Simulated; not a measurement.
{"formula": "Ca3Rh8B6", "space_group": "Fmmm", "property": "dilute substitutional solute", "of": {"solute": "P"}, "method": {"name": "r²SCAN supercell, relaxed in a fixed cell and corrected for its strain", "program": "dft", "known_error": "In pure non-magnetic metals, plain r²SCAN missed 22 measured heats of solution by 0.13 eV on average and up to 0.5, 32 changes of volume by 0.6 Å³ and up to 3.8, with transition metals' the worst, and 18 bindings with a vacancy by 0.07 eV and up to 0.2, and all three heats at saturation were 0.3 to 0.7 eV too high; no compound was checked."}, "notes": ["One atom of P took the place of one of B or Ca or Rh in a supercell of 51 atoms that repeats every 9.6 Å, and the atoms were relaxed in the fixed cell. Each of seven unlike sites was calculated.", "An element's sites are numbered in the order in which the structure lists them."], "structure": {"cell": {"a": 5.499, "b": 9.725, "c": 17.01}, "sites": [["Ca", "4a", 0, 0, 0], ["Ca", "8i", 0, 0, 0.1821], ["Rh", "8f", 0.25, 0.25, 0.25], ["Rh", "8i", 0, 0, 0.4136], ["Rh", "16j", 0.25, 0.25, 0.0848], ["B", "8h", 0, 0.3335, 0], ["B", "16m", 0, 0.16, 0.3288]], "relaxed_in": "r²SCAN", "starting_structure": "a measured one from the Crystallography Open Database"}, "values": {"replaces": "B", "site": ["B", "16m", 0, 0.16, 0.3288], "heat_of_solution_from_its_element_eV": -1.7, "chemical_potential_of_the_replaced_atom_for_that_heat_from_its_element_eV": -1.11, "heat_of_solution_at_saturation_eV": 0.47, "change_of_volume_Å3_per_solute_atom": 7.4}, "ground_state": {"method": "r²SCAN", "program": "dft", "energy_above_hull_meV_per_atom": 0, "magnetic_order": "none"}, "notes_on_the_results": {"notes": ["Its heat of solution on B2 is −1.70 eV, counted from black P (space group Cmce; measured enthalpies usually start from red P or else from white P, which lies higher), so dissolving it gives off heat. That is for the growth of the host that favours the solute most, with a chemical potential, counted from the element at 0 K, of −1.11 eV for B, in equilibrium with solid Ca₇Rh₂₀B₁₄ from the Materials Project and solid Ca₅Rh₂ from Alexandria. The heat would be −1.57 eV on B1, 0.54 eV on Ca1, 1.65 eV on Ca2, 1.92 eV on Rh2, 2.07 eV on Rh1 and 2.22 eV on Rh3, in the growth that favours each. So those differences needn't be site preferences. The P prefers the site of B2 to that of Rh2 by 3.77 eV where the host is grown poorest in B, the site of B2 to that of Ca1 by 1.44 eV where it is poorest in Ca, and the site of B2 to that of Ca1 by 1.86 eV where it is poorest in Rh. At saturation the heat on B2 is 0.47 eV, with chemical potentials, counted from the elements at 0 K, of −1.37 eV for P and −0.31 eV for B, in equilibrium with solid Ca₅Rh₁₉P₁₂ from the Materials Project and solid Ca₄Rh₈P₇ (structure by analogy). That heat depends on how stable solid Ca₄Rh₈P₇ really is, for which only a predicted structure was used. The higher the heat at saturation, the less dissolves.", "With the P on B2, relaxing moves the nearest atoms: 5 Rh by 0.02 to 0.18 Å outwards. The P ends 0.22 Å off the site, and as nearest neighbours has 5 Rh at 2.20 to 2.34 Å. By the cell's stress and the host's bulk modulus, each atom of P would swell the crystal by 7.4 Å³, or 55% of a mean atom's volume. For the fixed cell's strain, 0.03 eV has been taken off its energy there. This state has no moments, and no run started with one on the solute.", "On B1 the P would change the volume by +8.9 Å³, and has 6 Rh at 2.23 to 2.26 Å. On Ca1 it would change the volume by +0.7 Å³, ends 1.08 Å off the site, and has 1 B at 2.22 Å and 4 Rh at 2.37 Å. On Ca2 it would change the volume by −4.2 Å³, ends 0.74 Å off the site, and has 2 B at 2.03 Å. On Rh2 it would change the volume by +4.2 Å³, and has 4 B at 1.92 to 2.83 Å and 2 Rh at 2.51 Å.", "No site between the atoms was calculated. Each cell was relaxed again after the P had been pushed 0.3 Å off its place, so that no symmetry could hold it. That lowered the cell's energy by 1.43 eV for the lone P on Ca1 and 0.08 eV for the lone P on Rh2, and the results above are for those forms. A lower form may still have been missed. Zero-point motion and the entropy of vibrations are left out."]}, "run_times": {"this_property": ["Choice of a supercell: 2 s on 16 vCPUs (Intel Xeon).", "r²SCAN single point, 21 runs: from 12 s (17 atoms, 648 k-points) to 4.4 min (51 atoms, 6×6×6 k-mesh) on 16 vCPUs, summing to 26 min.", "r²SCAN relaxation in a fixed cell, 23 runs (51 atoms, 3×3×3 k-mesh): from 16 s (5 steps) to 83 s (10 steps) on 16 vCPUs, summing to 15 min.", "Together these used 11 vCPU-hours.", "Its runs, timed or not, include those on the perfect crystal, but not any shared ones behind its elements' energies and its competing phases."]}}